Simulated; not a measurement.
{"formula": "K2Ag2GeBr6", "space_group": "C2/m", "property": "effective masses", "method": {"name": "r²SCAN+rVV10 without spin–orbit coupling or phonons, as the bare bands' conductivity masses, averaged over each edge's carriers at 300 K", "program": "The DFT code and BoltzTraP2 26.3.1", "known_error": "In our tests against HSE06 with spin–orbit coupling, r²SCAN's mean masses were 8% off for the electrons of 12 semiconductors and 13% off for the holes of nine, which were mostly too light."}, "notes": ["A carrier's mass is the harmonic mean over directions.", "The distance to the next band is the least at one k-point, among the states within 0.1 eV of the edge.", "Coordinates of k are in the reciprocal axes of the conventional cell.", "The remaining notes are on the crystal's structure and ground state.", "r²SCAN+rVV10 puts Cu's and Ag's filled d levels too high, so such a compound's gap is typically 1 to 2 eV too narrow, and can close."], "structure": {"cell": {"a": 14.28, "b": 7.595, "c": 7.309, "beta": 120.18}, "sites": [["K", "4i", 0.2471, 0, 0.6849], ["Ag", "4i", 0.4218, 0, 0.2864], ["Ge", "2a", 0, 0, 0], ["Br", "4i", 0.214, 0, 0.0903], ["Br", "8j", 0.0629, 0.2523, 0.3178]], "relaxed_in": "r²SCAN+rVV10", "starting_structure": "a calculated one from the Alexandria database"}, "values": {"electron_mass_mₑ": 0.5, "electron_masses_by_direction_mₑ": {"along b": 0.38, "normal to the ab plane": 0.45, "along a": 0.85}, "electron_density_of_states_mass_mₑ": 0.52, "effective_density_of_conduction_states_at_300_K_per_cm3": 9.4e+18, "conduction_bottom_at": "zone-boundary point k = (0, 0, 0.5)", "distance_to_the_next_conduction_band_eV": 1.05, "hole_mass_mₑ": 1.1, "hole_masses_by_direction_mₑ": {"at 12° from c": 0.91, "at 12° from the normal to the bc plane": 1.2, "along b": 1.3}, "hole_density_of_states_mass_mₑ": 1.7, "effective_density_of_valence_states_at_300_K_per_cm3": 5.7e+19, "valence_top_at": "near k = (0, 0.3, 0.5)", "distance_to_the_next_valence_band_eV": 0.56}, "ground_state": {"method": "r²SCAN+rVV10", "program": "dft", "energy_above_hull_meV_per_atom": 82, "magnetic_order": "none"}, "run_times": {"this_property": ["r²SCAN+rVV10 single point with band energies, 6 runs (11 atoms, 30 k-points): from 9 s (bands at 50 k-points) to 29 s (bands at 271 k-points) on 16 vCPUs, summing to 1.8 min.", "r²SCAN+rVV10 single point with band energies (11 atoms, 30 k-points, bands at 1 k-point): 10 s on 4 vCPUs (Intel Xeon).", "BoltzTraP2, band interpolation and Boltzmann transport (11 atoms, 2 bands, 591 irreducible k-points): 21 s on 4 vCPUs (AMD EPYC).", "Together these used 31 vCPU-minutes."]}}